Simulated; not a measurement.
{"formula": "Cu2ZnSiTe2Se2", "space_group": "Fmm2", "property": "Seebeck coefficient against doping and temperature", "of": {"carriers": "electrons"}, "method": {"name": "Boltzmann equation at a constant relaxation time, on HSE06's bands with spin–orbit coupling, as our own script fitted them to its levels and r²SCAN's", "program": "The DFT code and BoltzTraP2 26.3.1", "known_error": "In our tests on 16 doped crystals with gaps under 1 eV in r²SCAN, it missed 66 measured coefficients by 20 μV/K in the median, and nine in ten by under 70."}, "notes": ["BoltzTraP2 interpolated the bands from 275 k-points that symmetry leaves distinct, and misses further points near the edges by about 1 meV.", "Each mass is that of one parabolic band with as many electrons and the same conductivity or Seebeck coefficient. Those are of the electrons alone, and count the undoped crystal's own among them.", "The values without an axis are for grains of all orientations side by side.", "While one sign of carrier conducts, the coefficient depends on how the relaxation time changes with energy, and not on its length. The second set of values has scattering in proportion to the density of states, which in doped crystals missed measurements by more, nearly always falling short, and sometimes had the wrong sign.", "Doping only moves the Fermi level in the static crystal's bands, which is crude at 10²¹ per cm³. Phonon drag and polarons are left out, and whether the crystal can be so doped or so heated isn't calculated.", "The remaining notes are on the crystal's structure and ground state.", "r²SCAN puts Cu's and Ag's filled d levels too high, so such a compound's gap is typically 0.6 to 1.1 eV too narrow, and can close."], "caution": "Some of these results are doubtful; see the notes after them.", "values": {"net_doping_per_cm3": [1e+18, 1e+19, 1e+20, 1e+21], "seebeck_coefficient_microvolt_per_K": {"300 K": [-320, -146, -52, null], "600 K": [-427, -239, -99, null], "900 K": [-473, -303, -142, null]}, "seebeck_coefficient_with_scattering_by_density_of_states_microvolt_per_K": {"300 K": [-263, -96, -21, null], "600 K": [-355, -169, -44, null], "900 K": [-406, -221, -69, null]}, "seebeck_coefficient_by_axis_microvolt_per_K": {"a": {"300 K": [-323, -148, -54, null], "600 K": [-431, -243, -104, null], "900 K": [-468, -310, -151, null]}, "b": {"300 K": [-318, -142, -48, null], "600 K": [-422, -234, -92, null], "900 K": [-479, -293, -130, null]}, "c": {"300 K": [-317, -145, -51, null], "600 K": [-426, -239, -97, null], "900 K": [-476, -301, -137, null]}}, "conductivity_over_relaxation_time_1e18_per_ohm_m_s": {"300 K": [0.11, 1.1, 9.8, null], "600 K": [0.1, 1.0, 9.4, null], "900 K": [0.1, 0.98, 9.0, null]}, "conductivity_over_relaxation_time_by_axis_1e18_per_ohm_m_s": {"a": {"300 K": [0.15, 1.5, 14, null], "600 K": [0.15, 1.5, 14, null], "900 K": [0.15, 1.4, 14, null]}, "b": {"300 K": [0.09, 0.86, 7.4, null], "600 K": [0.083, 0.81, 7.0, null], "900 K": [0.078, 0.74, 6.5, null]}, "c": {"300 K": [0.087, 0.83, 7.7, null], "600 K": [0.082, 0.8, 7.4, null], "900 K": [0.08, 0.76, 6.9, null]}}, "undoped_seebeck_coefficient_microvolt_per_K": {"600 K": -190, "900 K": -162}, "undoped_seebeck_coefficient_with_scattering_by_density_of_states_microvolt_per_K": {"600 K": -549, "900 K": -426}, "undoped_seebeck_coefficient_by_axis_microvolt_per_K": {"a": {"600 K": 8, "900 K": -17}, "b": {"600 K": -668, "900 K": -479}, "c": {"600 K": -286, "900 K": -257}}, "undoped_conductivity_over_relaxation_time_1e18_per_ohm_m_s": {"600 K": 0.00078, "900 K": 0.026}, "undoped_conductivity_over_relaxation_time_by_axis_1e18_per_ohm_m_s": {"a": {"600 K": 0.0013, "900 K": 0.045}, "b": {"600 K": 0.00044, "900 K": 0.015}, "c": {"600 K": 0.00057, "900 K": 0.019}}, "undoped_carriers_of_each_sign_per_cm3": {"600 K": 4700000000000000.0, "900 K": 1.8e+17}, "fermi_level_above_the_conduction_band_bottom_eV": {"300 K": [-0.03, 0.05, 0.25, null], "600 K": [-0.12, 0.01, 0.23, null], "900 K": [-0.23, -0.05, 0.2, null]}, "conductivity_mass_in_electron_masses": {"300 K": [0.26, 0.26, 0.29, null], "600 K": [0.27, 0.27, 0.3, null], "900 K": [0.29, 0.29, 0.31, null]}, "seebeck_mass_in_electron_masses": {"300 K": [0.26, 0.27, 0.38, null], "600 K": [0.3, 0.31, 0.38, null], "900 K": [0.34, 0.35, 0.41, null]}, "highest_power_factor_over_relaxation_time_1e10_W_per_m_K2_s": {"300 K": 2.7, "600 K": 9.5, "900 K": 22}, "doping_at_that_power_factor_per_cm3": {"300 K": 6e+19, "600 K": 4e+20, "900 K": 5e+20}, "seebeck_coefficient_at_that_power_factor_microvolt_per_K": {"300 K": -68, "600 K": -53, "900 K": -78}, "with_a_coefficient_of_at_least_100_microvolt_per_K": {"highest_power_factor_over_relaxation_time_1e10_W_per_m_K2_s": {"300 K": 2.5, "600 K": 9.3, "900 K": 20}, "doping_at_that_power_factor_per_cm3": {"300 K": 2e+19, "600 K": 1e+20, "900 K": 2e+20}, "seebeck_coefficient_at_that_power_factor_microvolt_per_K": {"300 K": -101, "600 K": -101, "900 K": -100}}, "gap_of_these_bands_eV": 0.85}, "structure": {"cell": {"a": 8.094, "b": 8.215, "c": 11.456}, "sites": [["Cu", "8b", 0.25, 0.25, 0], ["Zn", "4a", 0, 0, 0.2297], ["Si", "4a", 0, 0, 0.7298], ["Te", "8c", 0, 0.2421, 0.8653], ["Se", "8d", 0.2351, 0, 0.6103]], "relaxed_in": "r²SCAN", "starting_structure": "a calculated one from the Open Quantum Materials Database"}, "ground_state": {"method": "r²SCAN", "program": "dft", "energy_above_hull_meV_per_atom": 48, "magnetic_order": "none"}, "notes_on_the_results": {"notes": ["The bands are r²SCAN's, corrected by a fit to HSE06's own levels at 43 k-points. Near the edges the fit misses a point that is left out of it by about 4 meV, on average.", "The bands have a gap of 0.85 eV, against a gap of 0.30 eV in r²SCAN with spin–orbit coupling. HSE06 was made self-consistent on a thin k-mesh, which can widen a narrow gap by about 0.05 eV.", "Within 0.3 eV of their bottom, the conduction bands have minima at the zone-boundary point k = (1, 0, 0) (one valley) and at Γ (one valley, 0.13 eV higher). Here k is in the reciprocal axes of the conventional cell. Valleys with a barrier of under 15 meV between them count as one.", "The undoped crystal's own electrons and holes change the coefficient by 10 μV/K or more up to 10¹⁸ per cm³ at 900 K, and the second set's often at heavier doping and lower temperature too. Those values hang on the gap, and on giving electrons and holes the same relaxation time.", "The undoped values hang on the gap, and the coefficient above all on the assumption that electrons and holes have the same relaxation time. At 600 K they hold only for a perfect crystal, since a real one's defects can outnumber so few carriers. At 300 K the gap is too wide for the sums to give them.", "A null Seebeck coefficient at one doping is where the Fermi level would lie over 0.5 eV beyond the gap, which wasn't calculated.", "The highest power factor is sought among the dopings of 10¹⁷ to 10²¹ per cm³ that give the coefficient the carriers' own sign, and leave the Fermi level within 0.5 eV of the gap. At 600 and 900 K it is still rising at one of those limits. At 300, 600 and 900 K its coefficient is under 100 μV/K in size, so the carriers' own conduction of heat would leave a poor thermoelectric."]}, "run_times": {"this_property": ["r²SCAN+SOC single point with band energies, 7 runs (8 atoms, 96 k-points): from 12 s (bands at 8 k-points) to 46 s (bands at 119 k-points) on 16 vCPUs, summing to 2.8 min.", "Gaussian-process model of a hybrid's correction to the bands, 3 runs: 1 to 3 s each on 4 vCPUs (AMD EPYC), summing to 6 s.", "HSE06+SOC single point with band energies, 2 runs (8 atoms, 16 k-points, light settings): 1.9 min (bands at 16 k-points) and 2.1 min (bands at 20 k-points) on 16 vCPUs (AMD EPYC).", "BoltzTraP2, band interpolation and Boltzmann transport (8 atoms, 10 bands, 275 irreducible k-points): 16 s on 4 vCPUs (AMD EPYC).", "BoltzTraP2, band interpolation and search for valleys (8 atoms, 10 bands, 275 irreducible k-points): 13 s on 4 vCPUs (AMD EPYC).", "Together these used 1.8 vCPU-hours."]}}